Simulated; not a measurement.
{"formula": "MoCr2Ge", "space_group": "P4_2/mmc", "property": "a calculation that gave no result", "of": {"calculation": "magnetocrystalline anisotropy", "settings": {"functional": "r2SCAN", "self-consistent": false}}, "method": {"name": "magnetocrystalline anisotropy, for the crystal as relaxed in r²SCAN", "program": "dft"}, "notes": ["The remaining notes are on the crystal's structure and ground state.", "r²SCAN puts the magnetic metals Cr, Fe and Co too low in energy beside many of their compounds, so one that has been made can seem unstable, most of all where that element is among its competing phases.", "r²SCAN can give a metal moments that are too large, or that the real one lacks, and can choose the wrong order."], "caution": "The crystal's structure or ground state is in some doubt; see the notes after the results.", "structure": {"cell": {"a": 4.756, "c": 4.91}, "sites": [["Mo", "2e", 0, 0, 0.25], ["Cr", "4k", 0.2548, 0.5, 0.5], ["Ge", "2c", 0, 0.5, 0]], "relaxed_in": "r²SCAN", "starting_structure": "a calculated one from the Open Quantum Materials Database"}, "ground_state": {"method": "r²SCAN", "program": "dft", "energy_above_hull_meV_per_atom": 76, "magnetic_order": "antiferromagnetic"}, "notes_on_the_results": {"notes": ["The anisotropy is not settled, since spin–orbit coupling cants the spins or mixes the levels too strongly for second variation to hold. Second variation gives K = −4.79 MJ/m³, which isn't given as a value. Spin–orbit coupling is added to the collinear state by second variation. In r²SCAN the spin moments within atomic spheres are Cr ±2.35 μB. The finest k-mesh has 10,368 points, with 72 empty bands and a smearing of 0.1 eV.", "The remaining notes are on the crystal's structure and ground state.", "In its magnetic order, a distortion strains the crystal by up to 0.2%, which is averaged out in the structure that is given."]}, "run_times": {"this_calculation": ["r²SCAN single point with force-theorem magnetic anisotropy, 3 runs (8 atoms, 384 k-points, spin-polarised): from 40 s to 6.0 min (10,368-point k-mesh for the non-self-consistent bands) on 16 vCPUs (AMD EPYC), summing to 8.7 min.", "pymatgen, Ewald sums of magnetic dipoles: 1 s on 4 vCPUs (Intel Xeon).", "Together these used 2.3 vCPU-hours."]}}